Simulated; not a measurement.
{"material": "amorphous Si₂Ta₂O₉ on InGaP₂", "family": "amorphous insulators on silicon, germanium and other cubic channels", "design": {"channel": "InGaP2", "host": "Ta", "guest": "Si", "share": 0.5, "nitrogen": 0}, "what": "one cell of amorphous Si₂Ta₂O₉", "formula": "Ta16O72Si16", "method": "Quenched from the melt with the learned potential PET-MAD, which also gave the vibrations, and relaxed with its cell in r²SCAN (our DFT code). The gap with vibrations is from one snapshot, so its difference from the gap at rest is noisy. A gap is at Γ. It passes over one filled level for every 20 anions, and up to as many empty ones that are spread over fewer than ten atoms. The optical permittivity is from r²SCAN in VASP.", "check_against_measurements": {"summary": "This method failed its check, against internal photoemission from one group on 12 channels and photoemission from seven groups on silicon. Between channels, a change in the insulator's conduction edge over the channel's valence edge was 0.68 eV off (root mean square), where 0.5 was allowed and predicting no change gives 0.70. A change of insulator was 0.69 eV off for electrons, against 0.64, and 0.87 for holes, against 0.92. Without silica, both were about twice as far off as predicting no change. Against internal photoemission, the conduction edges of insulators other than silica lay 0.5 eV too low on silicon, on average, and 0.5 eV too high on germanium. Barriers for holes were 0.7 eV too high on average, and Al₂O₃'s and HfO₂'s on silicon 0.9 to 2.3 eV too high. Nine of the alloy channels weren't compared, SiGe among them. The channel's gap, which the barrier for electrons subtracts, is unchecked, as are the density, the permittivity and the bonds.", "properties": {}}, "caveats": ["By our own rule, a cell is partly crystallised if its cations' strongest Bragg peak is over half a perfect crystal's. Glassy ones have 0.15 to 0.4 of it, and some lie between.", "The hybrid's gaps of these glasses can miss those of real films by about 2 eV either way. Silica's is 9.9 eV against a measured 8.9 (Afanas'ev and Stesmans, 2000)."], "quench_ps": 13.8, "partly_crystallised": false, "density_g_cm3": 4.342, "optical_permittivity_zz": 2.848, "gap_ev": {"r2scan": 4.243, "hse06": 5.34, "dielectric_dependent_pbe0": 7.083, "dielectric_dependent_pbe0_with_vibrations": 6.873}, "cations": {"Si": {"anions_around": 4.0, "median_bond_angstrom": 1.62}, "Ta": {"anions_around": 5.125, "median_bond_angstrom": 1.929}}, "largest_force_left_ev_angstrom": 0.023, "structure_from_learned_potential": {"lattice_angstrom": [[11.933, 0.0, 0.0], [0.0, 11.933, 0.0], [0.0, 0.0, 11.933]], "sites_fractional": [["O", 0.1215, 0.2625, 0.2963], ["O", 0.5314, 0.4123, 0.7962], ["Ta", 0.7066, 0.8807, 0.972], ["O", 0.9096, 0.6647, 0.9908], ["Si", 0.4741, 0.4624, 0.6807], ["O", 0.0244, 0.398, 0.7567], ["O", 0.1575, 0.4259, 0.5679], ["O", 0.4924, 0.9369, 0.7213], ["O", 0.2255, 0.4672, 0.1961], ["O", 0.78, 0.2296, 0.8691], ["O", 0.8633, 0.8789, 0.0061], ["O", 0.788, 0.4769, 0.8029], ["Ta", 0.8756, 0.3509, 0.7945], ["O", 0.7274, 0.5384, 0.0159], ["O", 0.0002, 0.9798, 0.5823], ["Ta", 0.4152, 0.8777, 0.8443], ["Si", 0.277, 0.3699, 0.5353], ["O", 0.3073, 0.2708, 0.1168], ["Ta", 0.2668, 0.3142, 0.2675], ["O", 0.0276, 0.7702, 0.6382], ["Ta", 0.6725, 0.7535, 0.2349], ["O", 0.64, 0.9818, 0.0786], ["Si", 0.821, 0.0952, 0.868], ["Si", 0.6718, 0.126, 0.5326], ["O", 0.7329, 0.4674, 0.4326], ["Ta", 0.4863, 0.9685, 0.1328], ["O", 0.177, 0.0642, 0.4696], ["O", 0.3522, 0.461, 0.9048], ["O", 0.2472, 0.7246, 0.2089], ["O", 0.5444, 0.8402, 0.2282], ["O", 0.2083, 0.0927, 0.7038], ["O", 0.0997, 0.845, 0.1008], ["O", 0.2687, 0.2372, 0.5457], ["Si", 0.2885, 0.1025, 0.811], ["O", 0.6003, 0.0585, 0.4403], ["O", 0.331, 0.9041, 0.1278], ["Ta", 0.8403, 0.2547, 0.0444], ["Si", 0.3611, 0.2024, 0.0119], ["O", 0.9355, 0.4035, 0.3795], ["O", 0.5301, 0.4593, 0.0338], ["O", 0.9272, 0.1601, 0.4338], ["Si", 0.0362, 0.8574, 0.5349], ["Si", 0.9335, 0.6727, 0.6516], ["O", 0.4113, 0.0657, 0.5617], ["Si", 0.2214, 0.9504, 0.4097], ["O", 0.9494, 0.8198, 0.4357], ["O", 0.8965, 0.6619, 0.7781], ["Si", 0.2146, 0.8578, 0.1783], ["O", 0.727, 0.773, 0.3872], ["O", 0.8678, 0.1041, 0.9986], ["O", 0.0371, 0.6328, 0.1544], ["O", 0.3624, 0.4006, 0.635], ["Ta", 0.6027, 0.3684, 0.4411], ["Ta", 0.2959, 0.5887, 0.8335], ["O", 0.904, 0.2325, 0.191], ["O", 0.165, 0.8543, 0.4894], ["O", 0.5558, 0.4551, 0.572], ["O", 0.7265, 0.0006, 0.8595], ["O", 0.6902, 0.7632, 0.0787], ["Ta", 0.1845, 0.6029, 0.1328], ["O", 0.4198, 0.5806, 0.7268], ["O", 0.7842, 0.0608, 0.5654], ["O", 0.4909, 0.254, 0.4443], ["Ta", 0.6527, 0.4646, 0.1442], ["Si", 0.1803, 0.1433, 0.5793], ["O", 0.1702, 0.9291, 0.2848], ["O", 0.7016, 0.7466, 0.8687], ["O", 0.7039, 0.3128, 0.085], ["O", 0.4584, 0.2742, 0.9523], ["O", 0.8839, 0.6179, 0.3699], ["Ta", 0.9245, 0.1165, 0.6135], ["O", 0.8587, 0.2684, 0.664], ["Si", 0.0861, 0.4801, 0.6679], ["Si", 0.4837, 0.0693, 0.6731], ["O", 0.9267, 0.3518, 0.9602], ["Si", 0.8455, 0.7306, 0.4374], ["O", 0.9922, 0.5567, 0.6103], ["Si", 0.4762, 0.403, 0.9227], ["O", 0.2177, 0.6157, 0.9793], ["O", 0.4149, 0.1331, 0.7709], ["O", 0.5129, 0.8714, 0.9615], ["Ta", 0.9682, 0.2607, 0.3311], ["O", 0.0605, 0.2015, 0.5978], ["O", 0.1742, 0.5563, 0.7438], ["Ta", 0.9508, 0.7752, 0.0965], ["O", 0.8, 0.4674, 0.2214], ["O", 0.4981, 0.0631, 0.2514], ["O", 0.7023, 0.2514, 0.485], ["O", 0.8508, 0.7813, 0.2112], ["O", 0.421, 0.0854, 0.0408], ["O", 0.3019, 0.3992, 0.4037], ["O", 0.6015, 0.1304, 0.6511], ["Si", 0.8345, 0.4945, 0.3498], ["O", 0.3374, 0.7443, 0.835], ["O", 0.2612, 0.1814, 0.9172], ["Ta", 0.4471, 0.0972, 0.4045], ["O", 0.3542, 0.9603, 0.3913], ["O", 0.3336, 0.1875, 0.3213], ["O", 0.5845, 0.394, 0.2819], ["O", 0.6229, 0.6069, 0.2244], ["O", 0.2951, 0.9736, 0.8616], ["O", 0.9156, 0.0828, 0.7727], ["Ta", 0.7921, 0.6206, 0.896], ["O", 0.8288, 0.6983, 0.5692]]}, "structure_after_r2scan": {"lattice_angstrom": [[12.091, 0.051, 0.102], [0.051, 12.182, -0.093], [0.102, -0.093, 11.677]], "sites_fractional": [["O", 0.126, 0.2748, 0.2918], ["O", 0.5342, 0.4139, 0.7977], ["Ta", 0.7126, 0.8777, 0.967], ["O", 0.9062, 0.6568, 0.9952], ["Si", 0.4729, 0.4599, 0.6835], ["O", 0.0147, 0.406, 0.7521], ["O", 0.1623, 0.425, 0.5754], ["O", 0.4906, 0.9318, 0.7148], ["O", 0.2322, 0.474, 0.2075], ["O", 0.7733, 0.2295, 0.8656], ["O", 0.8652, 0.8725, 0.0012], ["O", 0.7865, 0.4787, 0.7977], ["Ta", 0.8709, 0.3523, 0.7906], ["O", 0.721, 0.5396, 0.0115], ["O", 0.9937, 0.9806, 0.571], ["Ta", 0.4134, 0.8726, 0.8403], ["Si", 0.2797, 0.3664, 0.5444], ["O", 0.3199, 0.2764, 0.1201], ["Ta", 0.2726, 0.3198, 0.2718], ["O", 0.0236, 0.7787, 0.6382], ["Ta", 0.6688, 0.7534, 0.2351], ["O", 0.6383, 0.9733, 0.0765], ["Si", 0.8098, 0.0965, 0.8645], ["Si", 0.6707, 0.1253, 0.528], ["O", 0.7328, 0.4597, 0.4333], ["Ta", 0.484, 0.9623, 0.1276], ["O", 0.1775, 0.0658, 0.4761], ["O", 0.3537, 0.4615, 0.9066], ["O", 0.2441, 0.7334, 0.2198], ["O", 0.5418, 0.8385, 0.2275], ["O", 0.2139, 0.092, 0.7113], ["O", 0.0997, 0.8423, 0.1003], ["O", 0.2649, 0.2373, 0.5522], ["Si", 0.2941, 0.0973, 0.8186], ["O", 0.5971, 0.0618, 0.435], ["O", 0.3297, 0.9009, 0.121], ["Ta", 0.8336, 0.2534, 0.0422], ["Si", 0.3702, 0.2024, 0.0144], ["O", 0.9355, 0.4069, 0.373], ["O", 0.5271, 0.4588, 0.0375], ["O", 0.9382, 0.171, 0.4338], ["Si", 0.0323, 0.8587, 0.529], ["Si", 0.9391, 0.6764, 0.6505], ["O", 0.413, 0.0714, 0.5637], ["Si", 0.2201, 0.9556, 0.4093], ["O", 0.9491, 0.8129, 0.4303], ["O", 0.9022, 0.6593, 0.7797], ["Si", 0.2131, 0.8602, 0.1763], ["O", 0.727, 0.772, 0.3889], ["O", 0.8534, 0.1028, 0.9981], ["O", 0.0418, 0.6354, 0.1562], ["O", 0.365, 0.3917, 0.6453], ["Ta", 0.6014, 0.3657, 0.4409], ["Ta", 0.2972, 0.5885, 0.8383], ["O", 0.9044, 0.236, 0.1876], ["O", 0.1603, 0.8584, 0.4828], ["O", 0.5516, 0.4547, 0.5703], ["O", 0.7217, 0.9986, 0.857], ["O", 0.6917, 0.7631, 0.0767], ["Ta", 0.1896, 0.6077, 0.1459], ["O", 0.4184, 0.577, 0.7262], ["O", 0.7859, 0.065, 0.5506], ["O", 0.4921, 0.2538, 0.4413], ["Ta", 0.6504, 0.4667, 0.1441], ["Si", 0.1807, 0.1438, 0.5885], ["O", 0.1714, 0.9411, 0.2804], ["O", 0.7049, 0.7453, 0.8631], ["O", 0.7005, 0.3162, 0.0845], ["O", 0.4618, 0.2749, 0.9494], ["O", 0.8767, 0.6144, 0.3668], ["Ta", 0.923, 0.1175, 0.6069], ["O", 0.8574, 0.2671, 0.6588], ["Si", 0.0872, 0.4856, 0.6715], ["Si", 0.487, 0.0632, 0.6744], ["O", 0.9208, 0.3457, 0.9546], ["Si", 0.8447, 0.7282, 0.4353], ["O", 0.0071, 0.5678, 0.6055], ["Si", 0.4751, 0.4027, 0.9247], ["O", 0.2305, 0.621, 0.9913], ["O", 0.4201, 0.1244, 0.7785], ["O", 0.5092, 0.8681, 0.9586], ["Ta", 0.974, 0.267, 0.3254], ["O", 0.0607, 0.1958, 0.6136], ["O", 0.1725, 0.5539, 0.7557], ["Ta", 0.9528, 0.77, 0.0951], ["O", 0.7967, 0.468, 0.2166], ["O", 0.4936, 0.0574, 0.2488], ["O", 0.698, 0.2497, 0.4848], ["O", 0.8514, 0.7784, 0.2097], ["O", 0.4276, 0.0862, 0.0408], ["O", 0.3101, 0.3982, 0.4125], ["O", 0.6045, 0.1207, 0.6526], ["Si", 0.8315, 0.4921, 0.3478], ["O", 0.3375, 0.7417, 0.8308], ["O", 0.2671, 0.1786, 0.9258], ["Ta", 0.4441, 0.0993, 0.4031], ["O", 0.3515, 0.9639, 0.3929], ["O", 0.3305, 0.1902, 0.3252], ["O", 0.5819, 0.398, 0.2811], ["O", 0.6216, 0.6095, 0.2246], ["O", 0.2978, 0.9702, 0.8661], ["O", 0.9048, 0.0812, 0.7672], ["Ta", 0.7916, 0.62, 0.8942], ["O", 0.8331, 0.6968, 0.5703]]}, "run_times": ["r²SCAN and HSE06 on the channel's crystal in our DFT code (8 atoms): 85 s on 16 vCPUs (Intel Xeon).", "melt, quench and vibrations of the glass with PET-MAD, 6 runs (104 atoms): 1,718 to 2,191 s each on 4 vCPUs (AMD EPYC).", "r²SCAN relaxation of the glass in our DFT code, 6 runs (104 atoms): 182 to 539 s each on 16 vCPUs (AMD EPYC, Intel Xeon).", "levels of the glass in our DFT code, once with HSE06 and twice with dielectric-dependent PBE0, 6 runs (104 atoms): 229 to 577 s each on 16 vCPUs (AMD EPYC, Intel Xeon).", "melt and quench of the insulator on the channel with PET-MAD, 10 runs (230 atoms): 535 to 1,407 s each on 16 vCPUs (AMD EPYC, Intel Xeon).", "r²SCAN relaxation of the stack in our DFT code, 10 runs (230 atoms): 149 to 795 s each on 16 vCPUs (AMD EPYC, Intel Xeon)."]}